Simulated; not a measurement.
{"compound": "Ti2(C6H12O2)2(dmae)4", "formula": "C28H64N4O8Ti2", "g_per_mol": 680.6, "ligands_with_charges_guessed_from_their_bond_lengths": {"C6H12O2": "CC(C)([O-])C(C)(C)[O-], bound by 2 O", "dmae": "CN(C)CC[O-], bound 2 by 1 O, 2 by 1 N and 1 O to 2 metal atoms"}, "crystal": "The start is a measured structure (at 213 K, Jones et al., 2001, doi:10.1039/b100411p; COD 7204072). As it's used here, it's in P-1 and is made of molecules, with 1 C28H64N4O8Ti2 in a primitive cell.", "method": "Plane-wave PAW DFT in VASP 6.6.1, at 520 eV, without spin–orbit coupling. rev-vdW-DF2 relaxed the crystal, with its cell and in its starting symmetry unless a mode at Γ proved clearly unstable, and the free molecule. r²SCAN-D4, r²SCAN+rVV10 and, in all but the dearest crystals, PBE0-D4 are single points on those structures. The compound is taken to stay this crystal and to evaporate whole: melting, other crystal forms, the loss of a ligand and decomposition weren't calculated, so a value doesn't show that it can be sublimed. Each molecule is in a cube that keeps it over 9 Å from its images, with a dipole correction. The crystal's k-mesh is 2×2×2 for its energies, in a primitive cell of 9.3×9.9×11.3 Å, and repeats over at least 10.5 Å for its relaxation. PBE0's exact exchange is cut off at 7 Å in both phases. No other size of molecule was tried in the vapour. Its vibrations weren't calculated, so it has no vapour pressure, and the crystal's stability is untested.", "known_errors": ["In a check against measurements, rev-vdW-DF2 met our marks for enthalpies and temperatures, but missed our mark for changes between like compounds. They're mostly halides, carbonyls, cyclopentadienyls and β-diketonates, with no amide or alkoxide. Some vibrations, single points and gases' shapes were redone after its first scores.", "On 69 measured crystals the enthalpy's mean error was 13% in rev-vdW-DF2, 13% in r²SCAN-D4, 19% in r²SCAN+rVV10 and 11% in PBE0-D4, with biases of +8%, +3%, +17% and +3%. Part of that is the measurements', as two of one compound differ by 13% on average, in the 39 that have several. In rev-vdW-DF2 the change between 92 like pairs was off by 14 kJ/mol (81% of its mean size), with the right sign in 40 of the 53 changes of 10 kJ/mol or more.", "On 29, the kelvins at which a measured pressure is reached were off by 8%, 12%, 8% and 12%, in that order of methods, and the pressures by a mean 1.0, 1.6, 1.0 and 1.7 powers of ten. For the 16 metal-organics, hypothetical packings included, log10 of the calculated pressure over the measured one averaged +1.2, +1.9, +0.1 and +2.4, and 9 M(acac)3's entropies of sublimation were 12 to 20% too high, which r²SCAN+rVV10's high enthalpies offset.", "Hypothetical packings were off by 24% in 25 enthalpies and 15% in 6 temperatures, in rev-vdW-DF2. The worst temperature, ZrBr4's, was off by -44%.", "A second DFT program, our DFT code, repeated 44 early crystals' static energies on the same structures. It differed by a mean 1.5% in r²SCAN+rVV10, but was always lower in rev-vdW-DF2: by 4 to 7% for compounds with carbon, and by up to 18% for halides.", "In small crystals, 680 eV (six tested) or finer grids (five) moved the static energies by 0.6% at most. Another 3 Å on the least vacuum and the mesh's least repeat (eleven) moved them by up to 0.3%, or 2% in SbI3. A larger cell for the vibrations moved six crystals' entropies by up to 1.6%, and their lowest optical modes by up to 7%, but in 39 whose first cell had forces of over 0.04 eV/Å it moved the entropy by up to 6%, and in 17 of those a low mode by 10 to 58%. ", "For a random 30 early molecules of over 35 atoms, a longer search of the gas's shapes, from another seed, gained at most 0.6 kJ/mol (0.3% of the static energy). "], "spin": {"net_unpaired_electrons": "0", "about": "No other spin of the crystal's own molecule was calculated. The monomer's spin was chosen separately."}, "sublimation": [{"change": "Ti2(C6H12O2)2(dmae)4, crystal → Ti2(C6H12O2)2(dmae)4, gas", "static_energy_kJ_per_mol": {"rev-vdW-DF2": 178.7, "r²SCAN-D4": 157.0, "r²SCAN+rVV10": 190.4, "PBE0-D4": 142.8, "range": "47.6 kJ/mol, 28% of their mean size"}, "enthalpy_at_298_K_kJ_per_mol_guessed_as_2RT_less": {"rev-vdW-DF2": 173.7, "r²SCAN-D4": 152.0, "r²SCAN+rVV10": 185.4, "PBE0-D4": 137.9, "range": "47.5 kJ/mol, 29% of their mean size"}}, {"change": "1/2 Ti2(C6H12O2)2(dmae)4, crystal → TiC14H32N2O4 (the monomer), gas", "static_energy_kJ_per_mol": {"rev-vdW-DF2": 117.8, "r²SCAN-D4": 106.3, "r²SCAN+rVV10": 124.7, "PBE0-D4": 99.4, "range": "25.3 kJ/mol, 23% of their mean size"}, "enthalpy_at_298_K_kJ_per_mol_guessed_as_2RT_less": {"rev-vdW-DF2": 112.8, "r²SCAN-D4": 101.3, "r²SCAN+rVV10": 119.7, "PBE0-D4": 94.5, "range": "25.2 kJ/mol, 24% of their mean size"}}], "parts_of_the_first_static_energy_kJ_per_mol": {"parting_the_rigid_molecules_in_rev-vdW-DF2": 182.9, "their_relaxing_in_the_gas_in_rev-vdW-DF2": -4.2, "the_D4_term_of_r²SCAN-D4": 113.2, "the_D4_term_of_PBE0-D4": 172.0}, "in_rev-vdW-DF2": {"mean_bonds_Å": {"measured": {"Ti–O": 1.932, "Ti–N": 2.304, "Ti to Ti (bridged, and perhaps no bond)": 3.34}, "relaxed_crystal": {"Ti–O": 1.953, "Ti–N": 2.315, "Ti to Ti (bridged, and perhaps no bond)": 3.344}, "gas": {"Ti–O": 1.952, "Ti–N": 2.331, "Ti to Ti (bridged, and perhaps no bond)": 3.34}}, "crystal": {"density_g_per_cm3": 1.274, "short_contacts_between_molecules_Å": {"C···H": 2.79, "N···H": 2.69, "H···H": 2.24}, "space_group": "P-1", "hall_symbol": "-P 1", "cell_Å_and_degrees": [9.293, 9.916, 11.279, 110.526, 107.634, 98.919], "fractional_sites": "Ti 0.5037 0.4786 0.6414; O 0.6922 0.5443 0.7898; O 0.4579 0.2667 0.5681; O 0.3386 0.4297 0.6990; O 0.3838 0.5426 0.4970; N 0.0024 0.7815 0.9251; N 0.4874 0.7151 0.7610; C 0.1072 0.8844 0.9001; C 0.0696 0.8031 0.0674; C 0.2798 0.0230 0.4977; C 0.4636 0.1806 0.7431; C 0.1633 0.2497 0.7284; C 0.1150 0.2532 0.4982; C 0.8371 0.5132 0.8292; C 0.9698 0.6255 0.8292; C 0.2995 0.6501 0.5285; C 0.3594 0.1836 0.6101; C 0.2415 0.2778 0.6345; C 0.5082 0.7469 0.9037; C 0.6116 0.8267 0.7596; C 0.3277 0.7126 0.6813; H 0.1228 0.0016 0.9676; H 0.0559 0.8680 0.7926; H 0.2262 0.8663 0.9200; H 0.0926 0.9216 0.1362; H 0.1833 0.7742 0.0919; H 0.9872 0.7330 0.0897; H 0.2178 0.0225 0.3975; H 0.1938 0.9592 0.5224; H 0.3692 0.9632 0.4882; H 0.3963 0.1092 0.7760; H 0.5168 0.2954 0.8262; H 0.5591 0.1340 0.7251; H 0.1028 0.1290 0.6907; H 0.0742 0.3110 0.7322; H 0.2511 0.2902 0.8335; H 0.0270 0.1415 0.4484; H 0.1698 0.2653 0.4270; H 0.0528 0.3395 0.5188; H 0.8289 0.3983 0.7590; H 0.8659 0.5140 0.9323; H 0.9356 0.6213 0.7250; H 0.0783 0.5868 0.8502; H 0.1715 0.5961 0.4667; H 0.3397 0.7405 0.5002; H 0.6267 0.7428 0.9577; H 0.4192 0.6605 0.9044; H 0.4966 0.8599 0.9562; H 0.7274 0.8164 0.8129; H 0.6061 0.9420 0.8132; H 0.5956 0.8059 0.6533; H 0.3124 0.8270 0.7165; H 0.2441 0.6393 0.7001"}, "gas": {"Ti2(C6H12O2)2(dmae)4": {"search": "The learned potential OrbMol-v2 relaxed 40 shaken starts, with any groups turned, and no other isomer tried. DFT relaxed the shape that it has in the crystal's start, and the potential's lowest. They ended within 0.3 kJ/mol.", "ligand_atoms_at_bonding_distance": "Ti has 1 N and 5 O (×2)", "dipole_D": 0.0, "structure_Å": "Ti -1.433 0.717 0.471; Ti 1.433 -0.717 -0.471; O -2.761 -0.305 1.236; O 2.761 0.305 -1.236; O -2.097 1.087 -1.256; O -1.952 2.527 0.686; O 2.097 -1.087 1.256; O 1.952 -2.527 -0.686; O 0.585 0.942 0.509; O -0.585 -0.942 -0.509; N -2.981 -2.617 3.022; N 2.981 2.617 -3.022; N -0.871 1.093 2.702; N 0.871 -1.093 -2.702; C -2.388 -3.858 3.496; C -4.180 -2.286 3.776; C 4.180 2.286 -3.776; C 2.388 3.858 -3.496; C -2.803 2.667 -2.934; C -4.330 1.948 -1.077; C -3.142 4.468 -0.103; C -0.893 3.838 -1.023; C 2.803 -2.667 2.934; C 4.330 -1.948 1.077; C 3.142 -4.468 0.103; C 0.893 -3.838 1.023; C -3.663 -1.344 0.970; C 3.663 1.344 -0.970; C -3.206 -2.667 1.581; C 3.206 2.667 -1.581; C 1.228 1.661 1.562; C -1.228 -1.661 -1.562; C -2.879 2.265 -1.461; C -2.225 3.303 -0.477; C 2.879 -2.265 1.461; C 2.225 -3.303 0.477; C -1.992 1.598 3.508; C -0.379 -0.180 3.271; C 1.992 -1.598 -3.508; C 0.379 0.180 -3.271; C 0.197 2.105 2.603; C -0.197 -2.105 -2.603; H -2.152 -3.772 4.568; H -1.454 -4.058 2.949; H -3.063 -4.737 3.361; H -3.943 -2.275 4.850; H -5.005 -3.020 3.612; H -4.547 -1.288 3.499; H 3.943 2.275 -4.850; H 5.005 3.020 -3.612; H 4.547 1.288 -3.499; H 2.152 3.772 -4.568; H 1.454 4.058 -2.949; H 3.063 4.737 -3.361; H -1.761 2.751 -3.272; H -3.309 3.631 -3.108; H -3.303 1.904 -3.552; H -5.007 2.783 -1.313; H -4.403 1.716 -0.004; H -4.659 1.065 -1.646; H -3.468 5.023 -0.998; H -2.600 5.168 0.553; H -4.030 4.112 0.437; H -1.043 4.536 -1.863; H -0.250 3.008 -1.355; H -0.373 4.379 -0.216; H 1.761 -2.751 3.272; H 3.309 -3.631 3.108; H 3.303 -1.904 3.552; H 5.007 -2.783 1.313; H 4.403 -1.716 0.004; H 4.659 -1.065 1.646; H 3.468 -5.023 0.998; H 2.600 -5.168 -0.553; H 4.030 -4.112 -0.437; H 1.043 -4.536 1.863; H 0.250 -3.008 1.355; H 0.373 -4.379 0.216; H -3.787 -1.496 -0.121; H -4.661 -1.062 1.361; H 3.787 1.496 0.121; H 4.661 1.062 -1.361; H -2.252 -2.959 1.109; H -3.965 -3.448 1.313; H 2.252 2.959 -1.109; H 3.965 3.448 -1.313; H 1.737 2.553 1.150; H 1.990 1.002 2.010; H -1.737 -2.553 -1.150; H -1.990 -1.002 -2.010; H -2.783 0.835 3.521; H -2.382 2.514 3.046; H -1.665 1.806 4.546; H -1.206 -0.907 3.275; H -0.021 -0.020 4.309; H 0.453 -0.570 2.666; H 2.783 -0.835 -3.521; H 2.382 -2.514 -3.046; H 1.665 -1.806 -4.546; H 1.206 0.907 -3.275; H 0.021 0.020 -4.309; H -0.453 0.570 -2.666; H 0.688 2.264 3.586; H -0.287 3.041 2.292; H -0.688 -2.264 -3.586; H 0.287 -3.041 -2.292"}, "TiC14H32N2O4 (the monomer)": {"search": "The learned potential OrbMol-v2 relaxed 40 shaken starts, with its groups turned and its ligands swung about the metal. DFT relaxed the shape that it has in the crystal's start, and the potential's lowest. The second ended lower, by 46.2 kJ/mol.", "net_unpaired_electrons": 0, "ligand_atoms_at_bonding_distance": "Ti has 2 N and 4 O", "dipole_D": 2.29, "structure_Å": "Ti 0.157 0.239 -0.060; O -0.536 1.841 0.670; O 1.695 -0.080 -1.116; O 0.032 -1.106 1.257; O -1.265 -0.769 -0.782; N 1.801 0.960 1.506; N -0.250 1.396 -2.103; C 2.650 -0.116 2.036; C 2.649 1.998 0.899; C -0.793 -3.263 1.948; C -2.225 -1.206 2.060; C -2.967 -2.452 -0.500; C -0.581 -3.058 -0.979; C -0.119 2.423 1.883; C 1.761 0.071 -2.515; C 0.923 1.522 2.553; C -1.131 -1.935 1.268; C -1.507 -2.073 -0.252; C -1.673 1.601 -2.412; C 0.440 2.695 -2.088; C 0.380 0.459 -3.055; H 3.227 -0.549 1.206; H 2.009 -0.896 2.466; H 3.348 0.271 2.804; H 3.232 1.543 0.087; H 3.337 2.434 1.650; H 2.028 2.801 0.481; H 0.100 -3.718 1.499; H -1.632 -3.974 1.871; H -0.590 -3.089 3.016; H -3.120 -1.832 2.198; H -2.514 -0.273 1.552; H -1.829 -0.952 3.055; H -3.223 -3.402 -0.003; H -3.139 -2.577 -1.580; H -3.645 -1.668 -0.135; H 0.474 -2.827 -0.767; H -0.746 -2.961 -2.064; H -0.785 -4.102 -0.695; H -0.979 2.559 2.568; H 0.297 3.434 1.691; H 2.090 -0.871 -2.996; H 2.517 0.842 -2.774; H 0.422 0.668 3.031; H 1.507 2.072 3.322; H -2.111 2.244 -1.636; H -2.184 0.631 -2.399; H -1.797 2.085 -3.401; H 0.366 3.192 -3.076; H 1.500 2.560 -1.840; H -0.025 3.330 -1.322; H 0.446 0.896 -4.074; H -0.266 -0.430 -3.092"}}}, "run_times": ["r²SCAN single point on a molecule, to choose its spin, in VASP (106 atoms): 89 s on 32 vCPUs (AMD EPYC).", "rev-vdW-DF2 relaxation of a crystal and its cell in VASP (106 atoms): 1,253 s on 16 vCPUs (AMD EPYC).", "single points on a crystal, up to r²SCAN+rVV10, in VASP (106 atoms): 778 s on 16 vCPUs (AMD EPYC).", "single points on a crystal, up to PBE0, in VASP (106 atoms): 4,108 s on 16 vCPUs (AMD EPYC).", "rev-vdW-DF2 single point on a molecule in its crystal's shape, in VASP (106 atoms): 268 s on 32 vCPUs (Intel Xeon).", "a search of a molecule's shapes, with the learned potential OrbMol-v2, 3 runs (53 to 106 atoms): 211 to 861 s each on 8 vCPUs (AMD EPYC, Intel Xeon).", "rev-vdW-DF2 relaxation of a molecule in VASP, 2 runs (106 atoms): 1,816 to 2,451 s each on 32 vCPUs (AMD EPYC).", "single points on a molecule, up to r²SCAN+rVV10, in VASP (106 atoms): 1,063 s on 32 vCPUs (AMD EPYC).", "single points on a molecule, up to PBE0, in VASP (106 atoms): 1,044 s on 32 vCPUs (Intel Xeon).", "r²SCAN single point on a molecule, to choose its spin, in VASP (53 atoms): 87 s on 16 vCPUs (AMD EPYC).", "rev-vdW-DF2 relaxation of a molecule in VASP, 2 runs (53 atoms): 803 to 1,448 s each on 16 vCPUs (AMD EPYC).", "single points on a molecule, up to r²SCAN+rVV10, in VASP (53 atoms): 434 s on 16 vCPUs (Intel Xeon).", "single points on a molecule, up to PBE0, in VASP (53 atoms): 340 s on 16 vCPUs (AMD EPYC)."]}